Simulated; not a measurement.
{"formula": "CaScSi3O8(OH)", "space_group": "P-1", "property": "refractive index and optical absorption", "method": {"name": "r²SCAN by independent particles, moved to HSE06's gap, without excitons, local fields, phonons or spin–orbit coupling", "program": "dft", "known_error": "In our tests on 54 crystals with direct gaps over 1.2 eV, it missed the refractive index measured below the gap by 3% on average, while Abbe numbers were about a quarter too high, and absorption near the edge was often only half the measured."}, "notes": ["The onsets share the error of HSE06's gap. In our tests on 19 crystals other than halides to which it gave over 6 eV, HSE06 missed the measured gap, mostly an edge of absorption, by 0.65 eV on average, and was usually too narrow.", "The remaining notes are on the crystal's structure and ground state.", "The gap in r²SCAN is typically 20 to 30% too narrow, by our tests."], "values": {"refractive_index_at_long_wavelengths": 1.65, "electronic_permittivity": 2.74, "refractive_index_at_589_nm": 1.67, "refractive_index_at_589_nm_by_polarisation": {"at 25° from c": 1.65, "at 28° from a": 1.67, "at 13° from b": 1.69}, "birefringence_at_long_wavelengths": 0.037, "birefringence_at_589_nm": 0.039, "abbe_number": 66, "onset_of_direct_absorption_at_1_per_μm_eV": 7.23, "onset_above_band_gap_eV": 0.04, "onset_of_direct_absorption_at_10_per_μm_eV": 7.33, "direct_absorption_at_589_nm_per_μm": 0, "efficiency_of_an_ideal_solar_cell_0.5_μm_thick_by_direct_absorption_percent": 0.0}, "structure": {"cell": {"a": 6.775, "b": 7.081, "c": 7.476, "alpha": 104.43, "beta": 93.29, "gamma": 92.39}, "sites": [["Ca", "2i", 0.1598, 0.0867, 0.3315], ["Sc", "2i", 0.146, 0.5953, 0.359], ["H", "2i", 0.4707, 0.8372, 0.3057], ["Si", "2i", 0.1318, 0.2601, 0.9566], ["Si", "2i", 0.3232, 0.9119, 0.7442], ["Si", "2i", 0.358, 0.4781, 0.7227], ["O", "2i", 0.0629, 0.7604, 0.1828], ["O", "2i", 0.1008, 0.3274, 0.1742], ["O", "2i", 0.1654, 0.8745, 0.5656], ["O", "2i", 0.1712, 0.4214, 0.5641], ["O", "2i", 0.2171, 0.0391, 0.9227], ["O", "2i", 0.2969, 0.4048, 0.9023], ["O", "2i", 0.3991, 0.7138, 0.7861], ["O", "2i", 0.4461, 0.628, 0.3513], ["O", "2i", 0.4733, 0.9734, 0.2886]], "relaxed_in": "r²SCAN", "starting_structure": "a calculated one from the Materials Project"}, "ground_state": {"method": "r²SCAN", "program": "dft", "energy_above_hull_meV_per_atom": 0, "magnetic_order": "none"}, "notes_on_the_results": {"notes": ["Every transition is moved up by 1.29 eV, which makes the least direct gap 7.19 eV, as in HSE06. That is also its band gap.", "The transition across r²SCAN's least direct gap, at Γ, is forbidden or nearly so: its Kane energy 2|p|²/m is under 0.01 eV. The first transition at that point whose mean Kane energy is 1 eV or more lies 0.96 eV higher.", "Some polarisation reaches 1 per μm at 7.21 eV, and at 7.29 eV all of them do, a spread of 0.08 eV. The first polarisation lies at 37° from c and the last at 12° from b, 89° apart.", "Up to 14 eV, the mean ε₂, smoothed, has peaks of 1.6 at 7.8 eV, 2.9 at 10.3 eV and 3.0 at 12.0 eV."]}, "run_times": {"this_property": ["HSE06 single point with band energies (30 atoms, 3×3×3 k-mesh, bands at 8 k-points): 55 s on 16 vCPUs (AMD EPYC).", "r²SCAN single point with independent-particle optics, 2 runs (30 atoms, 48 k-points): 16 s (1 k-point for the optics, 77 empty bands) and 4.2 min (105 empty bands) on 16 vCPUs (AMD EPYC).", "Together these used 86 vCPU-minutes."]}}